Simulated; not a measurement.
{"formula": "HfPd14Al", "space_group": "P4/mmm", "property": "orbital make-up of the electronic states", "method": {"name": "r²SCAN, with Löwdin's projections of the states", "program": "our DFT code", "known_error": "In our tests on 61 crystals, our DFT code and VASP agreed within 0.05 eV on a centre and 1 point on a share nine times in ten, but another choice of orbitals often changes a share by 10 to 60% of itself, and typically moves a centre by 0.1 eV, or by 0.3 for an early metal's d and 0.7 for a metal's p."}, "notes": ["Our DFT code projects the states on free atoms' orbitals, made orthogonal by Löwdin's method, and our own script averages over energy, so counts and shares are approximate.", "A shell's centre is the mean energy of the middle 80% of its filled states, over all its element's atoms, and its marks are the means around their 10% and 90% points. Its count includes its share of the bonds, so a formally empty shell has one too.", "Energies are from the Fermi level, and states are counted down to −12 eV, or −17 for Hf 5d and Al 3p. A shell may have gaps between its marks, so its centre is a mean and needn't be a level. Weight in a distant band can pull a mark far out, and the centre too.", "Densities of states are of both spins, and are converged to about 5%, except beside narrow peaks and in dips. Those at the Fermi level are averaged over about 0.1 eV, so beside a steep edge they take in its tail.", "The rest of the states lies in shells that aren't named, such as most elements' outer s, or in no orbital, as between the atoms. Most metals' empty p shells aren't projected on, so their neighbours' counts and shares take in part of that weight.", "These states are calculated without spin–orbit coupling, which would split Hf 5d."], "structure": {"cell": {"a": 5.572, "c": 7.771}, "sites": [["Hf", "1a", 0, 0, 0], ["Pd", "1b", 0, 0, 0.5], ["Pd", "1d", 0.5, 0.5, 0.5], ["Pd", "2e", 0, 0.5, 0.5], ["Pd", "2f", 0, 0.5, 0], ["Pd", "8r", 0.2519, 0.2519, 0.2452], ["Al", "1c", 0.5, 0.5, 0]], "relaxed_in": "r²SCAN", "starting_structure": "a calculated one from the Alexandria database"}, "values": {"filled_shells": {"Hf 5d": {"electrons_per_atom": 2.6, "centre_eV": -3.39, "lower_mark_eV": -5.1, "upper_mark_eV": -1.0}, "Pd 4d": {"electrons_per_atom": 9.3, "centre_eV": -2.66, "lower_mark_eV": -4.7, "upper_mark_eV": -0.6}, "Al 3p": {"electrons_per_atom": 2.0, "centre_eV": -3.92, "lower_mark_eV": -5.6, "upper_mark_eV": -1.3}}, "states_at_the_fermi_level_per_eV_per_atom": 0.84, "mean_states_per_eV_per_atom_in_ranges_from_the_fermi_level": {"−1.5 to 0 eV": 1.49, "−0.3 to 0 eV": 1.19, "0 to 0.3 eV": 0.63, "0 to 1.5 eV": 0.36}, "shares_at_the_fermi_level_percent": {"Pd 4d": 85, "Al 3p": 2, "Hf 5d": 2, "the rest": 11}, "states_at_the_fermi_level_per_eV_per_atom_of_its_element": {"Hf 5d": 0.28, "Pd 4d": 0.81, "Al 3p": 0.28}}, "ground_state": {"method": "r²SCAN", "program": "our DFT code", "energy_above_hull_meV_per_atom": 37, "magnetic_order": "none"}, "notes_on_the_results": {"notes": ["Within 1.5 eV of the Fermi level the density of states, per eV and atom and averaged over about 0.1 eV, is highest (1.97) at the lower end of that range. Within 1.5 eV of the Fermi level it is lowest (0.21) at the upper end of that range."]}, "run_times": {"this_property": ["Our DFT code, r²SCAN single point with density of states (16 atoms, 245 k-points, 1,296-point k-mesh for the density of states): 46 s on 16 vCPUs (Intel Xeon)."]}}